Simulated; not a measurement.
{"film": "amorphous In–W oxide (In:W = 14:1)", "defect": "one added H", "series": "Added H atoms in amorphous In–W oxide (In:W = 14:1), from site to site", "method": "Plane-wave PAW DFT in our DFT code, at the one k-point (¼, ¼, ¼) and at the film's own fixed lattice. r²SCAN found the structures, with the middle of a smooth cutoff at 330 eV in the searches and then at 540 eV. HSE06, DD-PBE0 and HISS are single points at those structures, at 510 eV. DD-PBE0 has 1/ε∞ = 0.24 of exact exchange, by the film's calculated ε∞, and HISS is a double range-separated hybrid. An even number of electrons was relaxed without spin, and then tested for a lower magnetic state in r²SCAN, but in the hybrids' single points only at saddles with a narrow gap, and where W has about a fifth or more of r²SCAN's highest filled level. \"HSE06, relaxed\" is no single point, but has each structure converged again in HSE06. At each charge DFT relaxed starting structures about the site, and for a full shell that stayed there a learned potential proposed more. The lowest form at the site was taken, which needn't be the lowest in the cell. Where hops were searched, it then settled, step by step, into any lower minimum that it reaches with its electrons kept, either over less than 0.2 eV or, if that minimum is no hop away, by a way no higher than its lowest hop. Values are for the settled form unless they say otherwise. No search was made for single electrons on one or two W ions, which r²SCAN may not hold. H was searched throughout one sphere, of radius 3.5 Å about an O, so its forms lie at different places. At +1 it's a hydroxyl. At −1 it was searched as H⁻ on metal, and separately as a hydroxyl beside two electrons that metals trap within 4.2 Å of the H, and a level takes the lower of those in each method unless it says otherwise. That second search mostly began by drawing two metals together as the O between them made way, or by making room for a lone pair on any Sn, Sb or Ge. It had no learned potential, hops or settling, so how fast its form arises is unknown, and charge 0 wasn't started from it. A hop moves an O or H by over 1.5 Å to another site, or changes what an H is bonded to. It keeps any trapped electrons at every minimum and saddle on its way, and in r²SCAN has a barrier back of at least 0.15 eV. Its barrier is r²SCAN's highest saddle over the start, with no zero-point energy or correction for images. Where it has several, those within 0.1 eV of that one were tested too, and some lower ones, as where its prefactor is large. Its rate adds the waiting time over any of them that lengthens the wait by a quarter or more in some method. An untested one may still be the slowest. A rate is along that one way, and counts no time in any minimum but the start. A hop's end may fall further. A single hop may be undone, so these aren't the activation energies of diffusion. Climbing-image nudged elastic bands (NEBs) ran towards the likeliest neighbouring minima. A saddle was sought at each hump, and any that converged was relaxed down both sides, until saddles, or NEBs with no hump, joined the two ends, or a few rounds had run. The lowest hops found are given, with each sort of end in turn. Rates are from harmonic transition-state theory with quantum modes and no thermal expansion, times Skodje and Truhlar's tunnelling factor for a parabolic barrier. A prefactor is one saddle's rate divided by exp(−barrier/kT), so it includes the zero-point energy, which the barrier leaves out. Every method's rate has r²SCAN's prefactor, in which any other mode within 15 cm⁻¹ of zero counts as 15. The modes are the whole cell's, at the lower cutoff. Structures and charges are r²SCAN's. A metal counts as bonded to O and to H within 2.65 and 2.45 Å for In and 2.55 and 2.25 Å for W. A bond to O is broken or made if it passes that by 0.15 Å on both sides. Coordinates are in Å from the O, the vacant site, the H or the middle of two H.", "film's_making": "The film is modelled by 6 cubic and periodic cells of 156 atoms, with no surface and no hydrogen of their own. They're fully oxidised (In at +3, W at +6), so no cation dopes them, and they have no carriers. A learned potential cooled each from a melt, at 30 K/ps from 1,900 to 700 K, at no pressure. Its cations began mixed at random, and cells so small can't show whether they would separate. 1 more of this film's cells was dropped for beginning to crystallise. r²SCAN relaxed the cells to zero pressure, though a cube keeps a shear stress, mostly of 1 to 2 GPa, and aged them: it put a vacancy (neutral, and +2) or a proton at each O, or a hydride beside each metal atom, relaxed, undid that and relaxed again, and kept forms that were over 0.04 eV lower with no O–O or metal–metal bond. A wider search can still find lower ones. A sputtered or ALD film isn't made so, and its structure may differ.", "known_errors": "A random sample of defects was repeated, across some tens of amorphous oxides of In or Sn with various other cations. At the same structures, 55 r²SCAN barriers differed in VASP by 0.04 eV (root mean square; 5% of their mean). Against the RPA at the same structures, 227 barriers differed by 14% of their mean in r²SCAN, 8% in HSE06, 7% in DD-PBE0 and 18% in HISS (root mean squares). On average r²SCAN's were 7% lower, and HISS's 7% higher. The following tests are of the same methods in amorphous In–Ga–Zn oxides, and not in this film. At 34 sites r²SCAN's search was repeated with twice the effort and another seed. Of their 50 lowest barriers, 37 stayed within 0.05 eV. The rest moved by a median of 24%, and three several-fold, mostly as the defect began in another form. At the full cutoff and with opposite finite differences, 12 hops' r²SCAN prefactors moved by 0.08 of a decade (root mean square; 20%), but the harmonic approximation itself wasn't tested. Converged again in cells eight times as large, in r²SCAN at the lower cutoff, 61 barriers moved by 0.10 eV (root mean square; 12% of their mean), and most where the defect rearranges the film widely. Nine more had saddles whose filled level lay over r²SCAN's conduction edge or within 0.3 eV of it, and at least four of those ionised. Even with their electrons kept at the defect, the nine fell by 25% on average (17% in HSE06 at those structures), and two by over 75%. ", "lab_check": "Nothing that this method gives for defects in this film has been checked against measurements. Against six measured amorphous oxides with Sn or Mg, HSE06's gaps were on average 31% too narrow, and HISS's and DD-PBE0's 12 and 15% off (root mean squares). What follows is of the same method in oxides of In, Ga and Zn alone. We found no measurement of single hops in a film, or of H⁻'s, so only H⁺'s long-range diffusion was tested. For H⁺ in crystalline In₂O₃, HSE06's diffusivity at 450 °C was 6 times the measured one, within our bar of 30 times, but its activation energy was 44% (0.21 eV) too high, which misses our bar of 25%. In amorphous InGaZnO₄, HSE06's diffusivity (a geometric mean of eight cells) was off from four measured ones by a factor of 12 (from the logarithms' root mean square), within the bar of 30, being about 12 times too low at 100 °C and 19 times too high at 400. Its activation energy was 54% (0.44 eV) over the slope through those four, which misses the bar of 25%, and the other methods' were 46 to 68% over. The search was widened after the first comparison, in which HSE06 had a factor of 14 and 61%. The four are from one study, by way of a later paper's figure, of films rich in H whose ratio we took to be 1:1:1, and don't lie on one line: deuterium's slope up to 200 °C is 0.89 eV, and H's from 300 °C is 1.29. In crystalline ZnO, where we set no bar as measured slopes disagree, HSE06's diffusivity at 300 °C was about 85 times two measured ones, which traps may lower. Models of films' anneals and transistors' drift that were built on like calculations have missed their tests against measurements.", "cell": {"atoms": "In56 W4 O96", "side_Å": 12.72, "film's_density_g/cm³": 7.04}, "site": "cell 1, site 107, an O that was chosen at random, apart from its cell's others", "charges": [{"charge": "+1", "start": {"hydrogen_is": "a hydroxyl", "hydrogen": [{"nearest_O_Å": 0.965, "next_O_Å": 2.35, "between_those_O_Å": 2.7, "nearest_O's_metals": "W at 2.08 Å (6 O), In at 2.21 Å (5 O)", "Bader_charge_e": 0.59}]}, "search": "15 relaxations at neighbouring places, 27 NEBs and 24 saddles", "hops": [{"hop": "the proton moves to another O", "saddles_on_the_way": 1, "H_moves_Å": [1.22], "film's_change": {"furthest_move": "O by 0.24 Å"}, "saddle": {"its_unstable_mode_moves_most": "H", "hydrogen": [{"nearest_O_Å": 1.199, "next_O_Å": 1.25, "between_those_O_Å": 2.35, "nearest_O's_metals": "In at 2.13 Å (6 O), In at 2.21 Å (5 O), In at 2.22 Å (6 O)", "Bader_charge_e": 0.63}], "atoms_within_3.5_Å_of_the_moving_H_xyz": "H 0.00 0.00 0.00; O -0.20 0.88 0.79; O 0.83 -0.56 -0.75; In 1.96 0.98 0.33; O -1.16 -1.81 1.88; In -1.06 0.37 2.67; In -1.75 2.31 0.13; O 1.63 -1.71 1.92; W 1.57 -2.21 -1.53; O -2.85 -1.54 -0.17; O -2.80 0.97 1.44; O -0.32 -2.51 -2.23; W 0.28 -2.86 1.81; O 0.53 -3.45 0.04", "imaginary_wavenumber_cm⁻¹": 1073}, "end": {"hydrogen_is": "a hydroxyl", "hydrogen": [{"nearest_O_Å": 0.989, "next_O_Å": 1.81, "between_those_O_Å": 2.54, "nearest_O's_metals": "In at 2.16 Å (6 O), In at 2.24 Å (5 O), In at 2.28 Å (6 O)", "Bader_charge_e": 0.62}]}, "end_over_the_start_eV": {"r²SCAN": 0.4, "HSE06": 0.45, "DD-PBE0": 0.45, "HISS": 0.53, "HSE06, relaxed": 0.47}, "barrier_eV": {"r²SCAN": 0.57, "HSE06": 0.65, "DD-PBE0": 0.65, "HISS": 0.79, "HSE06, relaxed": 0.65}, "barrier's_range_across_methods": {"eV": 0.21, "percent_of_their_mean": 32}, "repeats": [{"method": "Exact exchange with RPA correlation in our DFT code, on r²SCAN's orbitals, with a screening cutoff of 200 eV and at the same k-point and structures. The program warns of so coarse a mesh, but in one InGaZnO₄ cell a 2×2×2 one moved a level and two barriers by under 0.01 eV (about 1% of a barrier).", "barrier_eV": 0.73}], "zero-point_change_eV": -0.15, "rates": {"100 °C": {"prefactor_THz": 450.0, "log10_of_the_rate_per_second": {"r²SCAN": 6.9, "HSE06": 5.9, "DD-PBE0": 5.9, "HISS": 4.0, "HSE06, relaxed": 5.9}, "range_in_decades": 2.9, "H's_rate_over_D's": 2.8}, "250 °C": {"prefactor_THz": 140.0, "log10_of_the_rate_per_second": {"r²SCAN": 8.6, "HSE06": 7.9, "DD-PBE0": 7.9, "HISS": 6.6, "HSE06, relaxed": 7.9}, "range_in_decades": 2.0, "H's_rate_over_D's": 2.3}, "400 °C": {"prefactor_THz": 75.0, "log10_of_the_rate_per_second": {"r²SCAN": 9.6, "HSE06": 9.0, "DD-PBE0": 9.0, "HISS": 8.0, "HSE06, relaxed": 9.0}, "range_in_decades": 1.6, "H's_rate_over_D's": 2.1}}}, {"hop": "the proton moves to another O", "saddles_on_the_way": 2, "H_moves_Å": [2.13], "film's_change": {"furthest_move": "In by 0.17 Å"}, "saddle": {"its_unstable_mode_moves_most": "H", "hydrogen": [{"nearest_O_Å": 1.196, "next_O_Å": 1.25, "between_those_O_Å": 2.44, "nearest_O's_metals": "In at 2.08 Å (5 O), In at 2.19 Å (6 O), In at 2.22 Å (7 O)", "Bader_charge_e": 0.64}], "atoms_within_3.5_Å_of_the_moving_H_xyz": "H 0.00 0.00 0.00; O -1.19 -0.13 -0.06; O 1.25 -0.12 0.05; O 0.10 -0.40 2.35; In -1.21 -1.35 -1.87; W 1.60 -1.31 1.87; In -1.73 -1.48 1.62; O 0.92 -1.43 -2.26; W 2.61 -0.83 -1.15; In -2.63 1.37 -0.03; O 1.31 2.53 1.08; O -1.05 -2.84 -0.41; O 2.07 -2.37 0.37; O -1.38 2.41 1.57; In 0.40 1.86 2.84; O 0.06 -2.98 1.69", "imaginary_wavenumber_cm⁻¹": 936}, "end": {"hydrogen_is": "a hydroxyl", "hydrogen": [{"nearest_O_Å": 0.973, "next_O_Å": 2.02, "between_those_O_Å": 2.58, "nearest_O's_metals": "In at 2.08 Å (5 O), In at 2.20 Å (6 O), In at 2.30 Å (6 O)", "Bader_charge_e": 0.62}]}, "end_over_the_start_eV": {"r²SCAN": 0.6, "HSE06": 0.66, "DD-PBE0": 0.66, "HISS": 0.75, "HSE06, relaxed": 0.66}, "barrier_eV": {"r²SCAN": 1.04, "HSE06": 1.06, "DD-PBE0": 1.07, "HISS": 1.13, "HSE06, relaxed": 1.06}, "barrier's_range_across_methods": {"eV": 0.09, "percent_of_their_mean": 8}, "zero-point_change_eV": -0.12, "other_saddles_that_slow_it": [{"over_r²SCAN's_highest_eV": {"r²SCAN": -0.07, "HSE06": -0.02, "DD-PBE0": -0.02, "HISS": 0.02}, "imaginary_wavenumber_cm⁻¹": 73, "zero-point_change_eV": -0.02, "prefactor_THz": {"100 °C": 2.5, "250 °C": 2.2, "400 °C": 2.1}}], "rates": {"100 °C": {"prefactor_THz": 25.0, "log10_of_the_rate_per_second": {"r²SCAN": -0.9, "HSE06": -1.8, "DD-PBE0": -1.8, "HISS": -3.1, "HSE06, relaxed": -1.8}, "range_in_decades": 2.2, "H's_rate_over_D's": 1.9}, "250 °C": {"prefactor_THz": 8.2, "log10_of_the_rate_per_second": {"r²SCAN": 2.7, "HSE06": 2.1, "DD-PBE0": 2.1, "HISS": 1.2, "HSE06, relaxed": 2.1}, "range_in_decades": 1.4, "H's_rate_over_D's": 1.8}, "400 °C": {"prefactor_THz": 4.4, "log10_of_the_rate_per_second": {"r²SCAN": 4.7, "HSE06": 4.3, "DD-PBE0": 4.3, "HISS": 3.6, "HSE06, relaxed": 4.3}, "range_in_decades": 1.1, "H's_rate_over_D's": 1.7}}, "notes": ["Its rates, and H's over D's (in r²SCAN), count the other saddle given too, while the barrier and the prefactor beside them are those of r²SCAN's highest alone. A height over it is from single points at both saddles, as the search left them, with spin tested only at a narrow gap. Relaxed HSE06 takes HSE06's."]}, {"hop": "the proton moves to another O", "saddles_on_the_way": 1, "H_moves_Å": [1.34], "film's_change": {"furthest_move": "O by 0.50 Å", "bonds_made": "1 In–O"}, "saddle": {"its_unstable_mode_moves_most": "H", "hydrogen": [{"nearest_O_Å": 1.208, "next_O_Å": 1.25, "between_those_O_Å": 2.33, "nearest_O's_metals": "In at 2.04 Å (5 O), In at 2.26 Å (6 O), W at 2.36 Å (6 O)", "Bader_charge_e": 0.62}], "atoms_within_3.5_Å_of_the_moving_H_xyz": "H 0.00 0.00 0.00; O -0.34 -0.93 -0.70; O 1.00 0.51 0.55; W 1.94 -1.04 -0.12; In -0.47 -0.15 -2.57; O 0.78 -2.17 1.35; O 2.33 -0.52 -1.75; In -2.53 -1.45 -0.53; O -2.80 -0.28 1.18; O -0.82 1.94 -2.26; O -0.99 -0.53 3.13; O -0.04 2.41 2.37; O -2.64 0.02 -2.12; In 1.91 2.20 1.74", "imaginary_wavenumber_cm⁻¹": 1188}, "end": {"hydrogen_is": "a hydroxyl", "hydrogen": [{"nearest_O_Å": 0.98, "next_O_Å": 1.95, "between_those_O_Å": 2.58, "nearest_O's_metals": "In at 2.09 Å (6 O), In at 2.20 Å (6 O), W at 2.47 Å (6 O)", "Bader_charge_e": 0.62}]}, "end_over_the_start_eV": {"r²SCAN": 0.81, "HSE06": 0.84, "DD-PBE0": 0.84, "HISS": 0.93, "HSE06, relaxed": 0.84}, "barrier_eV": {"r²SCAN": 1.07, "HSE06": 1.1, "DD-PBE0": 1.1, "HISS": 1.23, "HSE06, relaxed": 1.1}, "barrier's_range_across_methods": {"eV": 0.16, "percent_of_their_mean": 14}, "zero-point_change_eV": -0.13, "rates": {"100 °C": {"prefactor_THz": 1300.0, "log10_of_the_rate_per_second": {"r²SCAN": 0.6, "HSE06": 0.3, "DD-PBE0": 0.2, "HISS": -1.5, "HSE06, relaxed": 0.3}, "range_in_decades": 2.1, "H's_rate_over_D's": 5.5}, "250 °C": {"prefactor_THz": 310.0, "log10_of_the_rate_per_second": {"r²SCAN": 4.1, "HSE06": 3.9, "DD-PBE0": 3.9, "HISS": 2.6, "HSE06, relaxed": 3.9}, "range_in_decades": 1.5, "H's_rate_over_D's": 3.4}, "400 °C": {"prefactor_THz": 150.0, "log10_of_the_rate_per_second": {"r²SCAN": 6.1, "HSE06": 5.9, "DD-PBE0": 5.9, "HISS": 4.9, "HSE06, relaxed": 6.0}, "range_in_decades": 1.2, "H's_rate_over_D's": 2.6}}}]}, {"charge": "−1", "start": {"hydrogen_is": "H on metal", "hydrogen": [{"nearest_O_Å": 2.456, "its_metals": "In at 1.89 Å (5 O), In at 2.17 Å (5 O)", "Bader_charge_e": -0.48}]}, "search": "22 relaxations at neighbouring places, 12 NEBs and 20 saddles", "ionising": "It can give electrons to the conduction band, as it becomes a hydroxyl. In r²SCAN the lowest such way found has its top 1.26 eV over the start. That is only an upper bound, and has no rate, since the band lies well over its true edge at this k-point. That way is lower than any hop that was found at this charge, so in r²SCAN it would probably ionise first.", "hops": [{"hop": "H moves among the metals", "saddles_on_the_way": 2, "at_the_highest": "a rearrangement on the way", "H_moves_Å": [3.75], "film's_change": {"furthest_move": "O by 1.36 Å", "move_over_0.5_Å": "1 O", "bonds_broken": "1 In–O", "bonds_made": "1 In–O"}, "saddle": {"its_unstable_mode_moves_most": "O", "hydrogen": [{"nearest_O_Å": 2.054, "its_metals": "W at 1.76 Å (5 O), In at 2.14 Å (6 O)", "Bader_charge_e": -0.38}], "moving_O's_metals": "W at 1.89 Å (5 O), In at 2.09 Å (6 O), In at 2.47 Å (6 O)", "atoms_within_3.5_Å_of_the_moving_O_xyz": "O 0.00 0.00 0.00; W 0.14 1.04 -1.57; H 1.04 1.77 -0.25; In -1.45 -1.50 -0.11; O -1.34 -0.54 -1.97; In 2.30 0.41 0.81; O 2.38 -0.29 -1.25; O 0.95 1.37 2.18; O 1.63 -1.36 1.80; O -1.30 2.07 -1.47; O -1.75 -1.30 1.94; In -0.17 -0.34 2.94; O -0.11 -3.15 -0.15; O 0.29 0.43 -3.43", "imaginary_wavenumber_cm⁻¹": 72}, "end": {"hydrogen_is": "H on metal", "hydrogen": [{"nearest_O_Å": 2.159, "its_metals": "W at 1.72 Å (5 O), In at 2.42 Å (6 O)", "Bader_charge_e": -0.38}]}, "end_over_the_start_eV": {"r²SCAN": 0.9, "HSE06": 0.86, "DD-PBE0": 0.86, "HISS": 0.76, "HSE06, relaxed": 0.86}, "barrier_eV": {"r²SCAN": 1.51, "HSE06": 1.55, "DD-PBE0": 1.55, "HISS": 1.61, "HSE06, relaxed": 1.55}, "barrier's_range_across_methods": {"eV": 0.1, "percent_of_their_mean": 7}, "repeats": [{"method": "Exact exchange with RPA correlation in our DFT code, on r²SCAN's orbitals, with a screening cutoff of 200 eV and at the same k-point and structures. The program warns of so coarse a mesh, but in one InGaZnO₄ cell a 2×2×2 one moved a level and two barriers by under 0.01 eV (about 1% of a barrier).", "barrier_eV": 1.45}], "zero-point_change_eV": -0.01, "other_saddles_that_slow_it": [{"over_r²SCAN's_highest_eV": {"r²SCAN": -0.07, "HSE06": -0.03, "DD-PBE0": -0.03, "HISS": 0.01}, "imaginary_wavenumber_cm⁻¹": 70, "zero-point_change_eV": 0.02, "prefactor_THz": {"100 °C": 1.4, "250 °C": 1.7, "400 °C": 2.0}}], "rates": {"100 °C": {"prefactor_THz": 7.2, "log10_of_the_rate_per_second": {"r²SCAN": -7.7, "HSE06": -8.5, "DD-PBE0": -8.5, "HISS": -9.8, "HSE06, relaxed": -8.5}, "range_in_decades": 2.0, "H's_rate_over_D's": 0.7}, "250 °C": {"prefactor_THz": 8.0, "log10_of_the_rate_per_second": {"r²SCAN": -1.9, "HSE06": -2.5, "DD-PBE0": -2.5, "HISS": -3.4, "HSE06, relaxed": -2.5}, "range_in_decades": 1.5, "H's_rate_over_D's": 0.8}, "400 °C": {"prefactor_THz": 8.5, "log10_of_the_rate_per_second": {"r²SCAN": 1.3, "HSE06": 0.8, "DD-PBE0": 0.8, "HISS": 0.1, "HSE06, relaxed": 0.8}, "range_in_decades": 1.2, "H's_rate_over_D's": 0.9}}, "notes": ["Its rates, and H's over D's (in r²SCAN), count the other saddle given too, while the barrier and the prefactor beside them are those of r²SCAN's highest alone. A height over it is from single points at both saddles, as the search left them, with spin tested only at a narrow gap. Relaxed HSE06 takes HSE06's."]}, {"hop": "H moves among the metals", "saddles_on_the_way": 2, "at_the_highest": "a rearrangement on the way", "H_moves_Å": [3.29], "film's_change": {"furthest_move": "O by 1.61 Å", "move_over_0.5_Å": "2 O", "bonds_broken": "2 In–O", "bonds_made": "2 In–O"}, "saddle": {"its_unstable_mode_moves_most": "H", "hydrogen": [{"nearest_O_Å": 2.12, "its_metals": "In at 1.87 Å (5 O), W at 2.19 Å (6 O), In at 2.29 Å (5 O)", "Bader_charge_e": -0.42}], "atoms_within_3.5_Å_of_the_moving_H_xyz": "H 0.00 0.00 0.00; In 0.97 -1.33 0.88; O -0.04 0.52 -2.06; W -1.21 -0.85 -1.61; O -1.55 -1.59 0.06; In 1.24 1.87 0.45; O -0.46 -0.46 2.31; O 2.40 0.17 -0.10; O -0.85 2.26 0.62; O 0.92 -2.10 -1.27; In 1.97 -0.41 -2.16; In -1.86 1.08 2.17; O -2.67 0.17 -1.63; O 1.66 1.44 2.54", "imaginary_wavenumber_cm⁻¹": 383}, "end": {"hydrogen_is": "H on metal", "hydrogen": [{"nearest_O_Å": 2.187, "its_metals": "In at 1.81 Å (6 O), In at 1.88 Å (5 O)", "Bader_charge_e": -0.37}]}, "end_over_the_start_eV": {"r²SCAN": 1.2, "HSE06": 1.14, "DD-PBE0": 1.15, "HISS": 1.16, "HSE06, relaxed": 1.13}, "barrier_eV": {"r²SCAN": 1.64, "HSE06": 1.73, "DD-PBE0": 1.73, "HISS": 1.9, "HSE06, relaxed": 1.73}, "barrier's_range_across_methods": {"eV": 0.26, "percent_of_their_mean": 15}, "zero-point_change_eV": -0.04, "rates": {"100 °C": {"prefactor_THz": 12.0, "log10_of_the_rate_per_second": {"r²SCAN": -9.1, "HSE06": -10.3, "DD-PBE0": -10.2, "HISS": -12.6, "HSE06, relaxed": -10.3}, "range_in_decades": 3.5, "H's_rate_over_D's": 1.1}, "250 °C": {"prefactor_THz": 9.7, "log10_of_the_rate_per_second": {"r²SCAN": -2.8, "HSE06": -3.7, "DD-PBE0": -3.6, "HISS": -5.3, "HSE06, relaxed": -3.7}, "range_in_decades": 2.5, "H's_rate_over_D's": 1.1}, "400 °C": {"prefactor_THz": 8.9, "log10_of_the_rate_per_second": {"r²SCAN": 0.7, "HSE06": 0.0, "DD-PBE0": 0.0, "HISS": -1.3, "HSE06, relaxed": 0.0}, "range_in_decades": 1.9, "H's_rate_over_D's": 1.1}}}]}], "note_on_the_runs": "A run of rough relaxations has up to four, with the time of all and the steps of the longest.", "run_times": ["rough r²SCAN relaxations of a search, in our DFT code, 10 runs (157 atoms): 382 to 1,183 s each on 4 vCPUs (AMD EPYC, Intel Xeon).", "rough r²SCAN bands, with their saddles and descents, in our DFT code, 39 runs (157 atoms): 438 to 4,032 s each on 4 vCPUs (AMD EPYC, Intel Xeon).", "r²SCAN saddle search and single point, in our DFT code, 6 runs (157 atoms): 392 to 816 s each on 8 vCPUs (AMD EPYC 9755, Intel Xeon).", "single points in HSE06, DD-PBE0, HISS, with the search for lower states, in our DFT code, 6 runs (157 atoms): 1,308 to 1,709 s each on 16 vCPUs (AMD EPYC 9755).", "HSE06 saddle search and single point, in our DFT code, 2 runs (157 atoms): 1,811 to 1,883 s each on 16 vCPUs (AMD EPYC 9755).", "r²SCAN relaxation and single point, in our DFT code, 5 runs (157 atoms): 186 to 705 s each on 8 vCPUs (AMD EPYC, AMD EPYC 9755, Intel Xeon).", "HSE06 relaxation and single point, in our DFT code, 4 runs (157 atoms): 813 to 948 s each on 16 vCPUs (AMD EPYC 9755).", "the whole cell's rough r²SCAN force constants, by finite differences, in our DFT code, 7 runs (157 atoms): 5,736 to 7,358 s each on 16 vCPUs (AMD EPYC 9755).", "single points in HSE06, DD-PBE0, HISS, with the search for lower states, in our DFT code, 4 runs (157 atoms): 47 to 122 s each on one H100.", "HSE06 saddle search and single point, in our DFT code, 3 runs (157 atoms): 40 to 52 s each on one H100.", "HSE06 relaxation and single point, in our DFT code (157 atoms): 28 s on one H100.", "single point with r²SCAN, then the RPA, in our DFT code, 4 runs (157 atoms): 87 to 91 s each on one H100.", "the whole cell's rough r²SCAN force constants, by finite differences, in our DFT code, 2 runs (157 atoms): 156 to 229 s each on one H100.", "single points in r²SCAN, HSE06, DD-PBE0, HISS, with the search for lower states, in our DFT code, 4 runs (157 atoms): 45 to 63 s each on one H100."]}